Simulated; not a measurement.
{"guest": "O", "face": "Ir(211)", "about": "O in place of Ir, from the face inwards. That bears on whether it gathers at the face of a growing film of Ir, or is buried in it. The face was cut from the crystal with a = 3.86 Å. It has (111) terraces three atoms wide, between (100) steps.", "method": "Plane-wave PAW DFT in VASP 6.6.1, with its usual datasets at 450 eV. rev-vdW-DF2 made the structures, from the proposals of the learned potential PET-MAD. RPBE, BEEF-vdW and r²SCAN+rVV10 are single points on those, with all lengths scaled to each one's own lattice. The face is an ideal one, in a small cell with no other defect, and energies are electronic unless they say otherwise. The slab is Ir56, 10.1 Å thick with its lowest 16 atoms held, in a cell of 0.73 nm² by 23.7 Å. Its k-mesh is 3×3 for structures and 4×4 shifted for energies, which are extrapolated from a Gaussian smearing of 0.2 eV, and have a dipole correction. The slab's runs have no spin, and each state was tested for a magnet from one start in rev-vdW-DF2. Against rev-vdW-DF2's, lengths are +0.7% in RPBE, +0.6% in BEEF-vdW, -0.4% in r²SCAN+rVV10. The guest is counted from H2O less H2, in the gas, and the atom that it replaces from solid Ir.", "search": "One Ir atom was replaced in each of 4 of its planes. At each site, PET-MAD relaxed 32 starts up to 1.5 Å off the site, and DFT the lowest one or two that stayed within 2.4 Å of it and left the other atoms on theirs. Any structure in which whole planes of the film had slid was set aside, even if lower, since these values are for the unfaulted film. The guest may be lower between the atoms, on top of the face, or where a neighbour has filled the site, none of which is sought here, and nor is any barrier.", "known_errors": ["Our check against measurements, mostly quoted ones, had only lone atoms in pure metals, with no halogen and only two on a lattice site. It added the interstitials' zero-point energies. For the deepest H's energy against the enthalpy of solution in the bulk, in 14 cases (H), rev-vdW-DF2 was off by a mean 0.11 eV (24% of their mean size), and by 21% in the changes between them, which met our mark. The first figure is 42% in RPBE, 52% in BEEF-vdW and 23% in r²SCAN+rVV10. For the face's state against the deepest, beside the enthalpy of segregation, in 15 cases (C, S, Si and H), rev-vdW-DF2 was off by a mean 0.29 eV (23% of their mean size), and by 56% in the changes between them, which missed our mark. The first figure is 25% in RPBE, 25% in BEEF-vdW and 30% in r²SCAN+rVV10. Those on a lattice site were off by 0.70 eV (50%) and 0.75 eV (79%), against measurements that we had marked beforehand as weak.", "In random samples, the differences between a case's states and tops moved by a mean 0.01 eV (1% of their mean size) and at most 0.10 eV, in 174 cases, with two more k-points each way in rev-vdW-DF2. Lone atoms' formation energies then moved by a mean 0.01 eV (1% of their mean size) and at most 0.14 eV, in 171 cases. The Bader charges' grid wasn't tested.", "Our DFT code, a second code with its own datasets, differed on the energies between states and tops by a mean 0.02 eV (1% of their mean size) and at most 0.14 eV, in 122 cases, and in r²SCAN+rVV10 by a mean 0.02 eV (1% of their mean size) and at most 0.15 eV, in 122 cases. It didn't repeat the formation energies.", "On lattice sites, a larger slab moved those differences in rev-vdW-DF2 by a mean 0.11 eV (13% of their mean size) and at most 0.53 eV, in 18 cases, and the formation energies by a mean 0.09 eV (5% of their mean size) and at most 0.59 eV, in 20 cases.", "Between the atoms, a larger slab moved those differences in rev-vdW-DF2 by a mean 0.08 eV (4% of their mean size) and at most 0.37 eV, in 9 cases, and the formation energies by a mean 0.05 eV (4% of their mean size) and at most 0.20 eV, in 9 cases.", "With three times the starts, on the same potential, 1 of 119 states and 1 of 15 tops were new or over 0.05 eV lower."], "sites": [{"site_under_the_outermost_atoms_Å": 0.0, "the_guest_lies": "beside or over the vacancy, rather than in it", "formation_energy_eV": {"rev-vdW-DF2": 0.53, "RPBE": 0.76, "BEEF-vdW": 0.61, "r²SCAN+rVV10": 0.56, "range": "0.23 eV, 37% of their mean size", "signs": "agree"}, "energy_over_that_at_4.6_Å_eV": {"rev-vdW-DF2": -3.62, "RPBE": -3.64, "BEEF-vdW": -3.59, "r²SCAN+rVV10": -3.63, "range": "0.05 eV, 1% of their mean size", "signs": "agree"}, "in_rev-vdW-DF2": {"move_off_the_site_Å": 2.15, "height_over_the_clean_face's_outermost_atoms_Å": 0.95, "nearest_neighbours_Å": {"Ir": [1.9, 1.97]}, "bader_charge_e": -0.7, "largest_move_of_a_film_atom_Å": 0.12, "it_and_its_neighbours_Å": "O 0.00 0.00 0.95; Ir 0.08 -1.66 0.03; Ir -0.70 0.90 -0.66"}}, {"site_under_the_outermost_atoms_Å": 0.7, "the_guest_lies": "beside or over the vacancy, rather than in it", "formation_energy_eV": {"rev-vdW-DF2": 2.08, "RPBE": 2.25, "BEEF-vdW": 2.04, "r²SCAN+rVV10": 2.18, "range": "0.21 eV, 10% of their mean size", "signs": "agree"}, "energy_over_that_at_4.6_Å_eV": {"rev-vdW-DF2": -2.07, "RPBE": -2.14, "BEEF-vdW": -2.16, "r²SCAN+rVV10": -2.01, "range": "0.15 eV, 7% of their mean size", "signs": "agree"}, "in_rev-vdW-DF2": {"move_off_the_site_Å": 2.07, "height_over_the_clean_face's_outermost_atoms_Å": 0.21, "nearest_neighbours_Å": {"Ir": [1.92, 1.97]}, "bader_charge_e": -0.69, "largest_move_of_a_film_atom_Å": 0.12, "it_and_its_neighbours_Å": "O 0.00 0.00 0.21; Ir 0.10 -1.71 -0.65; Ir -0.80 0.83 -1.38"}}, {"site_under_the_outermost_atoms_Å": 2.2, "the_guest_lies": "beside or over the vacancy, rather than in it", "formation_energy_eV": {"rev-vdW-DF2": 3.52, "RPBE": 3.81, "BEEF-vdW": 3.6, "r²SCAN+rVV10": 3.49, "range": "0.32 eV, 9% of their mean size", "signs": "agree"}, "energy_over_that_at_4.6_Å_eV": {"rev-vdW-DF2": -0.62, "RPBE": -0.59, "BEEF-vdW": -0.6, "r²SCAN+rVV10": -0.7, "range": "0.11 eV, 18% of their mean size", "signs": "agree"}, "in_rev-vdW-DF2": {"move_off_the_site_Å": 1.06, "height_over_the_clean_face's_outermost_atoms_Å": -3.24, "nearest_neighbours_Å": {"Ir": [2.01, 2.03, 2.03]}, "bader_charge_e": -0.76, "largest_move_of_a_film_atom_Å": 0.18, "it_and_its_neighbours_Å": "O 0.00 0.00 -3.24; Ir 1.51 -1.24 -3.69; Ir -1.25 -0.88 -4.58; Ir 0.61 1.40 -4.58"}}, {"site_under_the_outermost_atoms_Å": 4.6, "the_guest_lies": "beside or over the vacancy, rather than in it", "formation_energy_eV": {"rev-vdW-DF2": 4.15, "RPBE": 4.4, "BEEF-vdW": 4.2, "r²SCAN+rVV10": 4.19, "range": "0.25 eV, 6% of their mean size", "signs": "agree"}, "in_rev-vdW-DF2": {"move_off_the_site_Å": 1.02, "height_over_the_clean_face's_outermost_atoms_Å": -3.62, "nearest_neighbours_Å": {"Ir": [2.02, 2.02, 2.05]}, "bader_charge_e": -0.75, "largest_move_of_a_film_atom_Å": 0.09, "it_and_its_neighbours_Å": "O 0.00 0.00 -3.62; Ir -0.62 -1.36 -2.26; Ir 1.21 0.87 -2.26; Ir -1.53 1.25 -3.08"}}], "doubts": ["Some of these results are doubtful; see the notes after them."], "notes_on_the_results": {"doubts": ["The state at 0.7 Å isn't the lowest that was found. A structure with the guest over 2.4 Å from the site lies 1.15 eV lower, in rev-vdW-DF2 on the structures' mesh, and such structures weren't sought for themselves.", "The state at 2.2 Å isn't the lowest that was found. A structure with the guest over 2.4 Å from the site lies 2.44 eV lower, in rev-vdW-DF2 on the structures' mesh, and such structures weren't sought for themselves."]}, "run_times": ["rev-vdW-DF2 single points on a crystal at several volumes in VASP (1 atoms): 359 s on 16 vCPUs (AMD EPYC).", "RPBE single points on a crystal at several volumes in VASP (1 atoms): 35 s on 16 vCPUs (AMD EPYC).", "BEEF-vdW single points on a crystal at several volumes in VASP (1 atoms): 226 s on 16 vCPUs (Intel Xeon).", "r²SCAN+rVV10 single points on a crystal at several volumes in VASP (1 atoms): 80 s on 16 vCPUs (AMD EPYC).", "a search with the learned potential PET-MAD, 5 runs (56 atoms): 40 to 74 s each on 16 vCPUs (AMD EPYC, Intel Xeon).", "rev-vdW-DF2 relaxation of a slab in VASP, with the learned potential PET-MAD choosing the steps, 12 runs (56 atoms): 768 to 3,089 s each on 16 vCPUs (AMD EPYC).", "rev-vdW-DF2 single point on a slab in VASP, with Bader's charges by critic2, 7 runs (56 atoms): 519 to 878 s each on 16 vCPUs (AMD EPYC, Intel Xeon).", "RPBE, BEEF-vdW and r²SCAN+rVV10 single points on a slab in VASP, 5 runs (56 atoms): 2,405 to 4,907 s each on 16 vCPUs (AMD EPYC, Intel Xeon).", "rev-vdW-DF2 test for spin in VASP, 5 runs (56 atoms): 1,241 to 3,280 s each on 16 vCPUs (AMD EPYC, Intel Xeon).", "rev-vdW-DF2 relaxation of a molecule, and its single points in four functionals, in VASP, 2 runs (2 to 3 atoms): 132 to 209 s each on 16 vCPUs (AMD EPYC)."]}